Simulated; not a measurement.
{"formula": "BaSrPdO3", "space_group": "C2/m", "property": "band gap", "method": {"name": "HSE06, without phonons or spin–orbit coupling, but for the values that name the coupling", "program": "dft", "known_error": "We have no test on such crystals, and in our tests on nine compounds of Pd, Pt or Ir without moments, none an oxide, fluoride or chloride, HSE06 missed the measured gap by 0.3 eV on average, either way."}, "notes": ["Coordinates of k are in the reciprocal axes of the conventional cell."], "structure": {"cell": {"a": 13.551, "b": 4.036, "c": 7.42, "beta": 105.82}, "sites": [["Ba", "4i", 0.1448, 0, 0.0749], ["Sr", "4i", 0.1473, 0, 0.5712], ["Pd", "4i", 0.4994, 0, 0.7402], ["O", "4i", 0.0005, 0, 0.7221], ["O", "4i", 0.3412, 0, 0.6598], ["O", "4i", 0.3433, 0, 0.1838]], "relaxed_in": "r²SCAN", "starting_structure": "a calculated one from the Alexandria database"}, "values": {"band_gap_eV": 2.0, "gap_type": "indirect", "valence_top_at": "zone-boundary point k = (0.5, 0.5, 0)", "conduction_bottom_at": "zone-boundary point k = (1, 0, 0)", "least_direct_gap_eV": 2.28, "least_direct_gap_at": "zone-boundary point k = (1, 0, 0)", "band_gap_with_spin_orbit_eV": 2.01}, "ground_state": {"method": "r²SCAN", "program": "dft", "energy_above_hull_meV_per_atom": 3, "band_gap_eV": 0.55, "magnetic_order": "none"}, "notes_on_the_results": {"notes": ["The gap with spin–orbit coupling is HSE06's, plus the 0.01 eV that the coupling adds to the gap in r²SCAN on this structure."]}, "run_times": {"this_property": ["HSE06 single point with band energies (12 atoms, 80 k-points, bands at 4 k-points): 29 s on 16 vCPUs (AMD EPYC).", "r²SCAN+SOC single point with band energies (12 atoms, 80 k-points, with a search for the band edges over many further k-points): 22 s on 16 vCPUs (AMD EPYC).", "Together these used 14 vCPU-minutes.", "Of these, the runs added for a study of the band edges with spin–orbit coupling (methods run: r²SCAN+SOC) used 5.9 vCPU-minutes.", "A calculation may also rest on runs that weren't added for it."]}}